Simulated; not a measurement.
{"formula": "La11Ag9Au4", "space_group": "Cmmm", "property": "plasma frequency and Fermi velocity", "method": {"name": "r²SCAN", "program": "The DFT code and BoltzTraP2 26.3.1", "known_error": "In our tests on 28 metals, its plasma frequencies missed the measured ones by 13% in the median and were mostly too high, most of all in the magnets Fe and FeSn, at 1.7 and 2.6 times the measured."}, "notes": ["BoltzTraP2 interpolated the bands from 2853 irreducible k-points. The sums over the Fermi surface are at 300 K, without spin–orbit coupling. The plasma frequency is Drude's, unscreened. All electrons are taken to have one mean free path λ, which isn't calculated. Correlations that make electrons heavier are left out."], "values": {"plasma_frequency_eV": 2.69, "rms_fermi_velocity_1e5_m_per_s": 3.09, "resistivity_times_mean_free_path_1e-16_ohm_m2": 22.6, "lowest_plasma_frequency_eV": 2.28, "highest_plasma_frequency_eV": 3.33, "resistivity_times_mean_free_path_along_best_axis_1e-16_ohm_m2": 15.8, "resistivity_times_mean_free_path_along_worst_axis_1e-16_ohm_m2": 29.2}, "structure": {"cell": {"a": 14.82, "b": 22.312, "c": 3.894}, "sites": [["La", "2a", 0, 0, 0], ["La", "4g", 0.286, 0, 0], ["La", "4i", 0, 0.1693, 0], ["La", "4i", 0, 0.3656, 0], ["La", "8p", 0.2351, 0.1741, 0], ["Ag", "2c", 0.5, 0, 0.5], ["Ag", "8q", 0.1044, 0.2652, 0.5], ["Ag", "8q", 0.1357, 0.0739, 0.5], ["Au", "8q", 0.1514, 0.4015, 0.5]], "relaxed_in": "r²SCAN", "starting_structure": "a calculated one from the Alexandria database"}, "ground_state": {"method": "r²SCAN", "program": "dft", "energy_above_hull_meV_per_atom": 36, "magnetic_order": "none"}, "notes_on_the_results": {"notes": ["The plasma frequency is 3.33 eV along c, 2.33 along b and 2.28 along a, with a root mean square of 2.69. On their own k-mesh, these sums have 0.78 states per eV and atom at the Fermi level.", "The resistivity times λ is 15.8 × 10⁻¹⁶ Ω m² along c, 28.4 along b and 29.2 along a, with a harmonic mean of 22.6."]}, "run_times": {"this_property": ["r²SCAN single point with band energies, 17 runs (24 atoms, 90 k-points): from 65 s (bands at 33 k-points) to 5.0 min (bands at 476 k-points) on 16 vCPUs (Intel Xeon), summing to 61 min.", "BoltzTraP2, band interpolation and Boltzmann transport, 6 runs (24 atoms): from 3 s (18 bands, 72 irreducible k-points) to 75 s (18 bands, 2,853 irreducible k-points) on 4 vCPUs (AMD EPYC), summing to 1.8 min.", "Together these used 17 vCPU-hours."]}}